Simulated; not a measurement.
{"formula": "MgSbSe2Br", "space_group": "C2/m", "property": "band gap", "method": {"name": "HSE06, without phonons or spin–orbit coupling, but for the values that name the coupling", "program": "dft", "known_error": "In our tests on 150 semiconductors to which it gave 1 to 4 eV, HSE06 missed the measured gap by 0.3 eV on average, and was up to about 1 eV too narrow in ionic ones."}, "notes": ["HSE06's band edges were sought on its k-mesh, at points where the ground state's bands lie at or near their edges, and where its own levels pointed to a narrower gap. So a place that symmetry doesn't fix is usually taken from those bands, and is only rough.", "The change that spin–orbit coupling makes to the gap is from HSE06 made self-consistent with it.", "In our tests on 16 gaps under 4 eV, HSE06 with the coupling was 0.2 eV narrower than measured on average, and it can be 1 eV narrower in an ionic crystal.", "Coordinates of k are in the reciprocal axes of the conventional cell."], "structure": {"cell": {"a": 13.069, "b": 3.947, "c": 10.029, "beta": 89.52}, "sites": [["Mg", "2a", 0, 0, 0], ["Mg", "2c", 0, 0, 0.5], ["Sb", "4i", 0.2893, 0, 0.1909], ["Se", "4i", 0.0748, 0, 0.7537], ["Se", "4i", 0.3615, 0, 0.947], ["Br", "4i", 0.372, 0, 0.57]], "relaxed_in": "r²SCAN+rVV10", "starting_structure": "a calculated one, made by putting other elements into a structure from the Materials Project or the Crystallography Open Database and relaxing it with the learned potential PET-OMat"}, "values": {"band_gap_eV": 2.24, "gap_type": "indirect", "valence_top_at": "zone-boundary point k = (0, 0, 0.5)", "conduction_bottom_at": "zone-boundary point k = (1, 0, 0)", "least_direct_gap_eV": 2.37, "least_direct_gap_at": "near k = (0.75, 0, 0)", "band_gap_with_spin_orbit_eV": 2.16, "least_direct_gap_with_spin_orbit_eV": 2.27}, "ground_state": {"method": "r²SCAN+rVV10", "program": "dft", "energy_above_hull_meV_per_atom": 0, "band_gap_eV": 1.88, "band_gap_with_spin_orbit_eV": 1.8, "magnetic_order": "none"}, "run_times": {"this_property": ["HSE06 single point with band energies, 2 runs (10 atoms): 12 s (25 k-points, bands at 3 k-points) and 19 s (48 k-points, bands at 2 k-points) on 16 vCPUs (AMD EPYC).", "HSE06+SOC single point with band energies (10 atoms, 25 k-points, bands at 3 k-points): 3.2 min on 16 vCPUs (Intel Xeon).", "Together these used 60 vCPU-minutes."]}}